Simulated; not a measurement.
{"formula": "La2CrIr3P4", "space_group": "P-4m2", "property": "magnetic moments under pressure", "method": {"name": "r²SCAN, from cells of slightly less and more volume with the shape and atoms relaxed, at 0 K", "program": "dft", "known_error": "In our tests of r²SCAN on three strongly magnetic metals, the net moment's fall with pressure was within 12% of the measured one in two of them, but three times too small in YFe₂, and in 29 crystals whose d ln m/d ln V was 1 or more, another meta-GGA found no magnetic order in half, and typically differed by a factor of two in the rest."}, "notes": ["The values leave out spin–orbit coupling.", "The remaining notes are on the crystal's structure and ground state.", "r²SCAN can give a metal moments that are too large, or that the real one lacks, and can choose the wrong order."], "caution": "The crystal's structure or ground state is in some doubt; see the notes after the results.", "values": {"log_moment_slope_with_log_volume": 1.2, "hydrostatic_bulk_modulus_GPa": 156}, "structure": {"cell": {"a": 4.215, "c": 9.706}, "sites": [["La", "2g", 0, 0.5, 0.2601], ["Cr", "1a", 0, 0, 0], ["Ir", "1b", 0.5, 0.5, 0], ["Ir", "2g", 0, 0.5, 0.6087], ["P", "1c", 0.5, 0.5, 0.5], ["P", "1d", 0, 0, 0.5], ["P", "2g", 0, 0.5, 0.8639]], "relaxed_in": "r²SCAN", "starting_structure": "a calculated one from the Alexandria database"}, "ground_state": {"method": "r²SCAN", "program": "dft", "energy_above_hull_meV_per_atom": 0, "magnetic_order": "antiferromagnetic", "kind_of_order_is_decided_in_this_method": false}, "notes_on_the_results": {"notes": ["With 2% less and more volume (steps of 0.02 in ln V), and the shape and atoms relaxed, in the same magnetic order, the pressure changes by +3.27 and −2.97 GPa, which is a bulk modulus of 156 GPa. Each 1% of volume changes a by 0.32% and c by 0.35%.", "The integral of the spin density's size, which is 0.42 μB per atom, changes by −2.43% when squeezed and by +2.36% when stretched, so d ln m/d ln V is 1.20.", "The remaining notes are on the crystal's structure and ground state.", "The magnetic order is undecided, since the lowest states are too close to rank with confidence."]}, "run_times": {"this_property": ["r²SCAN relaxation in a fixed cell, 5 runs (20 atoms, 288 k-points, spin-polarised): from 37 s (3 steps) to 74 s (5 steps) on 16 vCPUs (AMD EPYC), summing to 4.6 min."]}}